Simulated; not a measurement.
{"formula": "DyCu2In", "space_group": "Fm-3m", "property": "plasma frequency and Fermi velocity", "method": {"name": "r²SCAN", "program": "Our DFT code and BoltzTraP2 26.3.1", "known_error": "In our tests on 28 metals, its plasma frequencies missed the measured ones by 13% in the median and were mostly too high, most of all in the magnets Fe and FeSn, at 1.7 and 2.6 times the measured."}, "notes": ["BoltzTraP2 interpolated the bands from 256 irreducible k-points. The sums over the Fermi surface are at 300 K, without spin–orbit coupling. The plasma frequency is Drude's, unscreened. All electrons are taken to have one mean free path λ, which isn't calculated. Correlations that make electrons heavier are left out.", "The remaining notes are on the crystal's structure and ground state.", "Dy is calculated as trivalent, with its 4f electrons held in the core, so their moment and levels are left out. Its PAW file is pslibrary's, regenerated with an added f projector that was set by agreement with VASP."], "structure": {"cell": {"a": 6.571}, "sites": [["Dy", "4a", 0, 0, 0], ["Cu", "8c", 0.25, 0.25, 0.25], ["In", "4b", 0.5, 0.5, 0.5]], "relaxed_in": "r²SCAN", "starting_structure": "a measured one from the Crystallography Open Database"}, "values": {"plasma_frequency_eV": 5.09, "rms_fermi_velocity_1e5_m_per_s": 7.34, "resistivity_times_mean_free_path_1e-16_ohm_m2": 14.6}, "ground_state": {"method": "r²SCAN", "program": "our DFT code", "energy_above_hull_meV_per_atom": 30, "magnetic_order_without_4f_moments": "none"}, "notes_on_the_results": {"notes": ["On their own k-mesh, these sums have 0.33 states per eV and atom at the Fermi level."]}, "run_times": {"this_property": ["Our DFT code, r²SCAN single point with band energies, 5 runs (4 atoms, 9×9×9 k-mesh): from 8 s (bands at 45 k-points) to 14 s (bands at 320 k-points) on 4 vCPUs (AMD EPYC), summing to 52 s.", "BoltzTraP2, band interpolation and Boltzmann transport, 3 runs (4 atoms, 4 bands): from 7 s (45 irreducible k-points) to 8 s (256 irreducible k-points) on 4 vCPUs (AMD EPYC), summing to 22 s.", "Together these used 4.9 vCPU-minutes."]}}